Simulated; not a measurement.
{"material": "Ag(001) on N-ended TaN(11−21) (ε-TaN structure)", "family": "metal films on conducting carbides and nitrides", "design": {"metal": "Ag(001)", "substrate": "epsilon-TaN(11-21):N"}, "interface": "Ag(001) on N-ended TaN(11−21) (ε-TaN structure)", "metal_structure": "fcc", "model": "A clean film on a clean face, at 0 K. It is strained to a common cell with at least six of its atoms to a layer, and never to a smaller one or a multiple of that, even where the two lattices match, so it usually meets the face at many different sites. The work of adhesion is the work to part them, or twice the metal's surface energy if that is less. The contact angle follows from it by the Young–Dupré equation.", "method": "r²SCAN+rVV10 with PAW at 450 eV, in the DFT code. The learned potential PET-MAD searched for the face's reconstruction and the film's placing, and DFT relaxed the lowest that it found, with the ceramic's lower half held and the film's outer layers rigid. There is no dipole correction. Each material's crystal and surface energy, and an insulator's band edges, were calculated once beforehand, and aren't among this design's timed runs.", "check_against_measurements": {"summary": "The work of adhesion was compared with published wetting, mostly read at second hand (Samsonov 1980, Xiao 1996, Nicholas 1998, Frage 2002, and others). Nearly all is of liquid drops, whose works were divided by 0.78, the median ratio of the liquids' measured tensions to the calculated surface energies. Only six pairs on these crystals were scored, too few for a verdict. Changes between Ag, Cu, Co and Ni on TiN were 0.89 J/m² off, against 1.68 for predicting none. The one change of substrate was 2.7 J/m² off, against a single doubtful angle for Co on ZrN, so the least change is supported only for a change of metal. On TiN and TiC, Ag, Cu, Co and Sn came out 0.5 to 1.2 J/m² too high. Pairs that reacted in the laboratory or were disputed were left out, though some are allowed here, such as Co on TiC. The angle was not scored, and the height is unchecked. Those six are all on the rock salt structure. Two that were found later, Cu on Mo₂C and Ag on Ti₂SnC, were missed by 0.1 and 0.2 J/m². The second was calculated to wet fully, so its value is just twice silver's surface energy. The other structures are unchecked, as are films of Sb, Bi and compounds.", "properties": {"work of adhesion": {"bar": "missed, with an error in a change of 1.30 J/m² where at most 0.45 was allowed, on 4 independent changes where 8 were needed", "least_change_taken_as_resolved": "1.5 J/m²"}}}, "known_limit": "The work to part is the strained film's, while the metal's surface energy is the unstrained one. The contact angle, the cap on the work of adhesion and any interface energy therefore mix the two, and may be biased where the strain changes the film's area by over 5%, as it does in this cell. The size of that bias wasn't calculated.", "warnings": ["This face's ending names its highest atoms, or an ionic crystal's highest cation, which needn't make up its whole outer plane."], "work_of_adhesion_J_per_m2": 1.62, "work_to_part_J_per_m2": 1.62, "work_to_part_before_sides_relax_J_per_m2": 1.81, "work_to_part_by_PET_MAD_J_per_m2": 1.2, "given_back_as_sides_relax_J_per_m2": {"film": 0.07, "ceramic": 0.12}, "contact_angle_degrees": 75, "metal_surface_energy_J_per_m2": 1.29, "ceramic_surface_energy_mean_of_both_faces_J_per_m2": 3.29, "first_layer_above_highest_ceramic_atom_angstrom": 1.69, "first_layer_to_nearest_ceramic_atom": {"Ag–Ta": {"least_angstrom": 2.71, "mean_angstrom": 3.05, "film_atoms": 12, "film_atoms_near_the_least": 6, "near_means_within_angstrom": 0.35}, "Ag–N": {"least_angstrom": 2.18, "mean_angstrom": 2.68, "film_atoms": 12, "film_atoms_near_the_least": 6, "near_means_within_angstrom": 0.35}}, "in_the_top_angstrom_of_a_cell_of_the_bare_face": "2 N and 1 Ta", "area_angstrom2": 105.0, "film_principal_strains": [0.0403, 0.0129], "angle_as_laid_between_film_shortest_in_plane_bond_and_face_shortest_repeat_degrees": 0.0, "k_mesh": [4, 2, 1], "crystals": ["TaN is indexed in P-62m, with a = 5.189 Å, c = 2.904 Å, as DFT relaxed it. It started from the Crystallography Open Database's entry 2106407, which PET-MAD relaxed first."], "structure_relaxed_by_PET_MAD": {"cell_angstrom": [[5.946, 0.0, 0.0], [2.537, 17.658, 0.0], [0.0, 0.0, 27.558]], "elements": ["Ta", "Ta", "Ta", "N", "N", "N", "N", "N", "N", "N", "N", "N", "Ta", "Ta", "Ta", "Ta", "Ta", "Ta", "Ta", "Ta", "Ta", "N", "N", "N", "N", "N", "N", "N", "N", "N", "Ta", "Ta", "Ta", "Ta", "Ta", "Ta", "Ta", "Ta", "Ta", "N", "N", "N", "N", "N", "N", "N", "N", "N", "Ta", "Ta", "Ta", "Ta", "Ta", "Ta", "Ta", "Ta", "Ta", "N", "N", "N", "N", "N", "N", "N", "N", "N", "Ta", "Ta", "Ta", "Ta", "Ta", "Ta", "Ta", "Ta", "Ta", "N", "N", "N", "N", "N", "N", "N", "N", "N", "Ta", "Ta", "Ta", "Ta", "Ta", "Ta", "Ag", "Ag", "Ag", "Ag", "Ag", "Ag", "Ag", "Ag", "Ag", "Ag", "Ag", "Ag", "Ag", "Ag", "Ag", "Ag", "Ag", "Ag", "Ag", "Ag", "Ag", "Ag", "Ag", "Ag", "Ag", "Ag", "Ag", "Ag", "Ag", "Ag", "Ag", "Ag", "Ag", "Ag", "Ag", "Ag", "Ag", "Ag", "Ag", "Ag", "Ag", "Ag", "Ag", "Ag", "Ag", "Ag", "Ag", "Ag"], "positions_angstrom": [[6.663, 13.178, 13.679], [5.147, 1.391, 13.728], [5.896, 7.344, 13.721], [3.77, 15.97, 13.598], [1.998, 4.223, 13.638], [2.941, 10.089, 13.56], [6.346, 15.024, 14.069], [4.511, 3.181, 13.928], [5.824, 9.145, 14.395], [6.289, 17.723, 13.276], [4.514, 5.935, 13.314], [5.358, 11.734, 13.264], [7.749, 16.038, 13.081], [5.999, 4.31, 13.093], [6.892, 10.162, 13.104], [3.328, 12.013, 13.091], [1.727, 0.2, 13.072], [2.486, 6.109, 13.104], [4.808, 14.995, 12.205], [3.079, 3.263, 12.248], [3.9, 9.13, 12.142], [7.569, 11.845, 11.769], [5.923, 0.052, 11.774], [6.709, 5.94, 11.779], [6.573, 15.682, 11.342], [4.855, 3.9, 11.346], [5.702, 9.794, 11.362], [3.914, 13.337, 11.436], [2.256, 1.583, 11.441], [3.048, 7.442, 11.426], [7.806, 13.882, 11.138], [6.128, 2.103, 11.147], [6.941, 7.997, 11.158], [5.516, 11.918, 11.127], [3.862, 0.154, 11.129], [4.662, 6.036, 11.144], [3.406, 16.662, 10.224], [1.697, 4.899, 10.232], [2.548, 10.779, 10.222], [6.176, 13.459, 9.768], [4.484, 1.687, 9.768], [5.33, 7.573, 9.768], [5.161, 17.325, 9.424], [3.47, 5.553, 9.424], [4.315, 11.439, 9.424], [2.493, 15.014, 9.424], [0.802, 3.241, 9.424], [1.648, 9.128, 9.424], [4.092, 13.577, 9.216], [2.4, 1.805, 9.216], [3.246, 7.691, 9.216], [6.356, 15.539, 9.216], [4.664, 3.767, 9.216], [5.51, 9.653, 9.216], [7.059, 12.441, 8.24], [5.368, 0.669, 8.24], [6.214, 6.555, 8.24], [4.784, 15.069, 7.776], [3.093, 3.297, 7.776], [3.938, 9.183, 7.776], [2.9, 13.083, 7.514], [1.209, 1.311, 7.514], [2.055, 7.197, 7.514], [7.015, 16.646, 7.514], [5.324, 4.874, 7.514], [6.17, 10.76, 7.514], [2.683, 15.224, 7.27], [0.992, 3.452, 7.27], [1.837, 9.338, 7.27], [4.927, 17.165, 7.268], [3.236, 5.393, 7.268], [4.081, 11.279, 7.268], [5.708, 14.0, 6.273], [4.017, 2.227, 6.273], [4.863, 8.114, 6.273], [3.295, 16.781, 5.946], [1.604, 5.009, 5.946], [2.45, 10.895, 5.946], [7.468, 14.719, 5.5], [5.776, 2.947, 5.5], [6.622, 8.833, 5.5], [4.743, 12.358, 5.503], [3.052, 0.586, 5.503], [3.898, 6.472, 5.503], [2.627, 12.909, 5.502], [0.936, 1.137, 5.502], [1.782, 7.023, 5.502], [7.224, 16.893, 5.502], [5.533, 5.121, 5.502], [6.379, 11.007, 5.502], [1.575, 3.411, 15.799], [4.535, 3.327, 16.12], [4.357, 6.259, 16.014], [4.27, 9.265, 15.984], [4.55, 12.29, 15.939], [4.251, 15.24, 15.754], [3.814, 18.274, 15.857], [1.448, 6.304, 15.92], [1.465, 9.19, 16.057], [7.659, 12.13, 15.98], [7.286, 15.103, 16.118], [6.911, 18.0, 16.182], [0.056, 1.925, 18.034], [2.938, 1.89, 17.98], [2.959, 4.804, 17.984], [2.909, 7.743, 17.995], [2.936, 10.688, 18.012], [2.924, 13.693, 17.971], [2.716, 16.612, 17.992], [5.99, 4.841, 17.978], [5.863, 7.753, 17.992], [5.887, 10.728, 17.972], [5.833, 13.637, 18.001], [5.567, 16.534, 18.02], [1.546, 3.35, 20.021], [4.519, 3.35, 20.021], [4.446, 6.294, 20.021], [4.374, 9.236, 20.021], [4.301, 12.18, 20.021], [4.228, 15.122, 20.021], [4.155, 18.066, 20.021], [1.473, 6.294, 20.021], [1.4, 9.236, 20.021], [7.274, 12.18, 20.021], [7.201, 15.122, 20.021], [7.128, 18.066, 20.021], [0.096, 1.879, 22.058], [3.069, 1.879, 22.058], [2.996, 4.822, 22.058], [2.923, 7.765, 22.058], [2.85, 10.708, 22.058], [2.778, 13.651, 22.058], [2.705, 16.594, 22.058], [5.969, 4.822, 22.058], [5.896, 7.765, 22.058], [5.824, 10.708, 22.058], [5.751, 13.651, 22.058], [5.678, 16.594, 22.058]]}, "structure_relaxed_by_DFT": {"cell_angstrom": [[5.946, 0.0, 0.0], [2.537, 17.658, 0.0], [0.0, 0.0, 27.558]], "elements": ["Ta", "Ta", "Ta", "N", "N", "N", "N", "N", "N", "N", "N", "N", "Ta", "Ta", "Ta", "Ta", "Ta", "Ta", "Ta", "Ta", "Ta", "N", "N", "N", "N", "N", "N", "N", "N", "N", "Ta", "Ta", "Ta", "Ta", "Ta", "Ta", "Ta", "Ta", "Ta", "N", "N", "N", "N", "N", "N", "N", "N", "N", "Ta", "Ta", "Ta", "Ta", "Ta", "Ta", "Ta", "Ta", "Ta", "N", "N", "N", "N", "N", "N", "N", "N", "N", "Ta", "Ta", "Ta", "Ta", "Ta", "Ta", "Ta", "Ta", "Ta", "N", "N", "N", "N", "N", "N", "N", "N", "N", "Ta", "Ta", "Ta", "Ta", "Ta", "Ta", "Ag", "Ag", "Ag", "Ag", "Ag", "Ag", "Ag", "Ag", "Ag", "Ag", "Ag", "Ag", "Ag", "Ag", "Ag", "Ag", "Ag", "Ag", "Ag", "Ag", "Ag", "Ag", "Ag", "Ag", "Ag", "Ag", "Ag", "Ag", "Ag", "Ag", "Ag", "Ag", "Ag", "Ag", "Ag", "Ag", "Ag", "Ag", "Ag", "Ag", "Ag", "Ag", "Ag", "Ag", "Ag", "Ag", "Ag", "Ag"], "positions_angstrom": [[6.598, 13.158, 13.684], [5.016, 1.385, 13.707], [5.826, 7.314, 13.691], [3.771, 16.033, 13.582], [2.06, 4.261, 13.599], [2.962, 10.131, 13.548], [6.307, 15.049, 14.003], [4.584, 3.261, 13.926], [5.706, 9.168, 14.255], [6.257, 17.632, 13.223], [4.518, 5.861, 13.242], [5.361, 11.686, 13.208], [7.731, 16.03, 13.054], [6.036, 4.284, 13.053], [6.906, 10.156, 13.075], [3.314, 12.038, 13.126], [1.648, 0.264, 13.09], [2.476, 6.146, 13.137], [4.808, 15.009, 12.222], [3.122, 3.244, 12.242], [3.94, 9.144, 12.153], [7.598, 11.854, 11.778], [5.925, 0.072, 11.766], [6.749, 5.977, 11.798], [6.558, 15.682, 11.313], [4.864, 3.909, 11.314], [5.712, 9.797, 11.316], [3.92, 13.347, 11.406], [2.245, 1.587, 11.4], [3.071, 7.464, 11.397], [7.81, 13.876, 11.135], [6.126, 2.103, 11.133], [6.961, 7.996, 11.14], [5.53, 11.923, 11.127], [3.853, 0.159, 11.132], [4.679, 6.042, 11.137], [3.387, 16.67, 10.214], [1.688, 4.909, 10.226], [2.536, 10.792, 10.216], [6.176, 13.459, 9.768], [4.484, 1.687, 9.768], [5.33, 7.573, 9.768], [5.161, 17.325, 9.424], [3.47, 5.553, 9.424], [4.315, 11.439, 9.424], [2.493, 15.014, 9.424], [0.802, 3.241, 9.424], [1.648, 9.128, 9.424], [4.092, 13.577, 9.216], [2.4, 1.805, 9.216], [3.246, 7.691, 9.216], [6.356, 15.539, 9.216], [4.664, 3.767, 9.216], [5.51, 9.653, 9.216], [7.059, 12.441, 8.24], [5.368, 0.669, 8.24], [6.214, 6.555, 8.24], [4.784, 15.069, 7.776], [3.093, 3.297, 7.776], [3.938, 9.183, 7.776], [2.9, 13.083, 7.514], [1.209, 1.311, 7.514], [2.055, 7.197, 7.514], [7.015, 16.646, 7.514], [5.324, 4.874, 7.514], [6.17, 10.76, 7.514], [2.683, 15.224, 7.27], [0.992, 3.452, 7.27], [1.837, 9.338, 7.27], [4.927, 17.165, 7.268], [3.236, 5.393, 7.268], [4.081, 11.279, 7.268], [5.708, 14.0, 6.273], [4.017, 2.227, 6.273], [4.863, 8.114, 6.273], [3.295, 16.781, 5.946], [1.604, 5.009, 5.946], [2.45, 10.895, 5.946], [7.468, 14.719, 5.5], [5.776, 2.947, 5.5], [6.622, 8.833, 5.5], [4.743, 12.358, 5.503], [3.052, 0.586, 5.503], [3.898, 6.472, 5.503], [2.627, 12.909, 5.502], [0.936, 1.137, 5.502], [1.782, 7.023, 5.502], [7.224, 16.893, 5.502], [5.533, 5.121, 5.502], [6.379, 11.007, 5.502], [1.579, 3.305, 15.789], [4.493, 3.287, 16.101], [4.323, 6.225, 15.953], [4.207, 9.213, 15.913], [4.482, 12.239, 15.886], [4.186, 15.143, 15.767], [3.922, 18.148, 15.904], [1.407, 6.238, 15.887], [1.402, 9.129, 15.977], [7.567, 12.027, 15.95], [7.206, 15.064, 16.06], [6.962, 17.949, 16.162], [0.061, 1.883, 17.96], [2.959, 1.846, 17.943], [2.926, 4.769, 17.925], [2.87, 7.711, 17.92], [2.897, 10.632, 17.949], [2.852, 13.632, 17.896], [2.682, 16.533, 17.94], [5.96, 4.804, 17.905], [5.823, 7.72, 17.915], [5.839, 10.673, 17.881], [5.782, 13.587, 17.927], [5.541, 16.493, 17.943], [1.516, 3.31, 19.904], [4.49, 3.31, 19.904], [4.417, 6.253, 19.904], [4.344, 9.196, 19.904], [4.272, 12.139, 19.904], [4.199, 15.082, 19.904], [4.126, 18.025, 19.904], [1.444, 6.253, 19.904], [1.371, 9.196, 19.904], [7.245, 12.139, 19.904], [7.172, 15.082, 19.904], [7.099, 18.025, 19.904], [0.066, 1.838, 21.942], [3.04, 1.838, 21.942], [2.967, 4.781, 21.942], [2.894, 7.724, 21.942], [2.821, 10.667, 21.942], [2.748, 13.61, 21.942], [2.676, 16.553, 21.942], [5.94, 4.781, 21.942], [5.867, 7.724, 21.942], [5.794, 10.667, 21.942], [5.722, 13.61, 21.942], [5.649, 16.553, 21.942]]}, "run_times": ["search of a film's placings with PET-MAD (138 atoms): 188 s on 16 vCPUs (AMD EPYC).", "r²SCAN+rVV10 relaxation of a slab, 5 runs (48 to 138 atoms): 52 to 564 s each on 16 vCPUs (AMD EPYC, Intel Xeon)."]}